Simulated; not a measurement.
{"formula": "BaCuCrS3", "space_group": "Cmcm", "property": "electronic permittivity and Born charges", "method": {"name": "HSE06 perturbation theory, with the ions held, on the structure from r²SCAN, in its magnetic order", "program": "dft", "known_error": "In our tests of HSE06 on 15 magnetic insulators, beside four in which it gave no value or didn't finish, the electronic permittivity was typically 6% from the measured one, and no crystal's mean error was much over 10%, except in two compounds of Eu, whose values were 20 and 51% too high."}, "notes": ["The indices and the reflectance, at normal incidence, hold well below the gap and above the vibrations, and the polarisability is by Clausius and Mossotti's relation. A single permittivity is a mean over directions, and the single index and the reflectance follow from the mean electronic permittivity. The principal indices are listed lowest first, and the birefringence is their spread.", "Tensors have x along a and y in the plane of a and b, and a Born tensor is that of the atom at its site's listed position, with a row for each direction of the field. An element's sites are numbered in the structure's order.", "The structure's stability wasn't tested in HSE06.", "The remaining notes are on the crystal's structure and ground state.", "r²SCAN can choose the wrong magnetic order, or give one to a crystal that really has none."], "caution": "Some of these results are doubtful; see the notes after them.", "values": {"electronic_permittivity": 7.88, "refractive_index": 2.81, "principal_refractive_indices": [2.508, 2.871, 3.017], "birefringence": 0.509, "reflectance_below_the_gap": 0.225, "electronic_polarisability_Å3_per_formula_unit": 20.0, "electronic_permittivity_tensor": [[8.24, 0, 0], [0, 6.29, 0], [0, 0, 9.1]], "born_charges_e": [{"site": "Ba", "mean": 3.01, "tensor": [[2.48, 0, 0], [0, 4.03, 0], [0, 0, 2.52]]}, {"site": "Cu", "mean": 0.36, "tensor": [[0.31, 0, 0], [0, 0.17, 0], [0, 0, 0.59]]}, {"site": "Cr", "mean": 3.05, "tensor": [[4.09, 0, 0], [0, 1.21, -0.01], [0, -0.65, 3.85]]}, {"site": "S1", "mean": -2.16, "tensor": [[-1.45, 0, 0], [0, -1.37, 0], [0, 0, -3.66]]}, {"site": "S2", "mean": -2.13, "tensor": [[-2.71, 0, 0], [0, -2.02, 0.16], [0, 0.49, -1.65]]}]}, "structure": {"cell": {"a": 3.823, "b": 13.205, "c": 9.531}, "sites": [["Ba", "4c", 0, 0.2518, 0.25], ["Cu", "4c", 0, 0.5327, 0.25], ["Cr", "4a", 0, 0, 0], ["S", "4c", 0, 0.9387, 0.25], ["S", "8f", 0, 0.3799, 0.5446]], "relaxed_in": "r²SCAN", "starting_structure": "a calculated one from the Alexandria database"}, "ground_state": {"method": "r²SCAN", "program": "dft", "energy_above_hull_meV_per_atom": 21, "magnetic_order": "ferromagnetic"}, "notes_on_the_results": {"notes": ["Those differ slightly, which adds to the error of any difference between the runs, and can by itself fail a check.", "The field's first k-mesh was too coarse, so HSE06's response is from a finer one.", "Where the gap without exact exchange is narrow or closed, as it is here, HSE06's electronic permittivity can be far off.", "The remaining notes are on the crystal's structure and ground state.", "Calculated moments can open a gap as narrow as this crystal's in one that is really a metal, as r²SCAN's do in TaSe₂, though a real gap may also be wider."]}, "run_times": {"this_property": ["HSE06 single point (12 atoms, 48 k-points, spin-polarised): 30 s on 16 vCPUs (AMD EPYC).", "HSE06 DFPT permittivity and Born charges with their ground state (12 atoms, 48 k-points, spin-polarised): 33 min on 32 vCPUs (AMD EPYC).", "PBEsol+U single point, 12 runs (12 atoms, spin-polarised): from 9 s (24 k-points, light settings) to 24 s (48 k-points) on 4 vCPUs, summing to 2.8 min.", "PBEsol+U single point (12 atoms, 432 k-points, spin-polarised): 18 s on 16 vCPUs (AMD EPYC).", "PBEsol+U search for the lowest filling of the orbitals, 2 runs (12 atoms, 12 k-points, spin-polarised, light settings): 8 to 12 s each on 4 vCPUs.", "PBEsol+U single point with band energies, 3 runs (12 atoms, 432 k-points, spin-polarised): from 13 s (bands at 4 k-points) to 21 s (bands at 168 k-points) on 16 vCPUs (AMD EPYC), summing to 48 s.", "HSE06 DFPT permittivity and Born charges with their ground state (12 atoms, 144 k-points, further k-points of its own for the field's response, spin-polarised): 14 min on 32 vCPUs (AMD EPYC).", "Together these used 26 vCPU-hours."]}}